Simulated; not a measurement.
{"formula": "CuSO4", "space_group": "Pnma", "property": "relaxed structure and ground state", "method": {"name": "MS2", "program": "VASP 6.6.1", "in_general": "The crystal is relaxed with density functional theory in VASP, a plane-wave PAW code, using MS2, a meta-GGA functional, with spin. DFT starts from a learned potential's guess (PET-MAD or PET-OMat) where that lies near the starting structure, and from the starting structure too where the guess goes far. A few collinear magnetic orders are tried wherever a moment survives, and the relaxation keeps the starting symmetry unless such an order lowers it. All this is at 0 K, for perfectly ordered crystals, without zero-point energy, spin–orbit coupling, a Hubbard U or long-range dispersion forces. VASP gives the energies, forces and stresses, and our own optimiser moves the atoms and the cell, with the stress corrected for the finite cutoff. In our tests, runs on one structure settled in states up to 0.17 eV per atom apart, and volumes were up to 8% too small."}, "structure": {"cell": {"a": 8.376, "b": 6.679, "c": 4.894}, "sites": [["Cu", "4a", 0, 0, 0], ["S", "4c", 0.1835, 0.25, 0.4477], ["O", "4c", 0.1307, 0.25, 0.7304], ["O", "4c", 0.3664, 0.25, 0.4335], ["O", "8d", 0.1336, 0.0653, 0.3079]], "relaxed_in": "MS2", "starting_structure": "a measured one from the Crystallography Open Database", "before_relaxation": {"space_group": "Pnma", "cell": {"a": 8.409, "b": 6.709, "c": 4.833}, "sites": [["Cu", "4a", 0, 0, 0], ["S", "4c", 0.1836, 0.25, 0.4498], ["O", "4c", 0.1293, 0.25, 0.7353], ["O", "4c", 0.3646, 0.25, 0.4385], ["O", "8d", 0.1328, 0.0674, 0.3083]]}}, "values": {"volume_Å3_per_atom": 11.41, "density_g_per_cm3": 3.87, "formation_energy_eV_per_atom": -1.114, "band_gap_eV": 1.43, "least_direct_gap_eV": 1.57, "magnetic_order": "antiferromagnetic", "net_spin_moment_μB_per_formula_unit": 0.0, "largest_atomic_spin_moment_μB": 0.73}, "measured": ["Measured at an unlisted temperature: a = 8.409 Å, b = 6.709 Å and c = 4.833 Å (Wildner and Giester, Mineralogy and Petrology, 1988; COD 9009830). The relaxed volume is 0.4% larger. In the measured cell, the relaxed fractional coordinates put every atom within 0.03 Å of its measured place."], "notes_on_the_results": {"notes": ["Relaxed CuSO₄: space group Pnma, 24 atoms in the primitive cell, 11.41 Å³ per atom, 3.87 g/cm³", "Neighbours: Cu has 6 O (2 at 1.93, 2 at 2.04 and 2 at 2.39 Å) [CuO₆ octahedron, uneven bonds, angles 77 to 103°]. S has 4 O (1 at 1.45, 2 at 1.47 and 1 at 1.53 Å). O1 has 1 S at 1.45 Å and 2 Cu at 2.39 Å. O2 has 1 S at 1.53 Å and 2 Cu at 2.04 Å. O3 has 1 S at 1.47 Å and 1 Cu at 1.93 Å (S–O–Cu 136°). The shortest Cu–Cu distance is 3.34 Å.", "Formation energy: −1.114 eV per atom, from fcc Cu (space group Fm-3m), orthorhombic S₈ (space group Fddd) and O₂ molecules.", "Magnetism: antiferromagnetic, with no net moment. Spins are opposed in all of the Cu–Cu pairs at 3.34 Å. The spins form alternating (010) layers, 3.3 Å apart. The moments within atomic spheres, whose radii are about 0.4 of each atom's shortest bond and so grow with it, are Cu ±0.73 μB.", "This is the lowest state found from 13 collinear starts. On the structure relaxed from parallel spins, rougher runs with fewer k-points give the states these energies in meV per Cu, by the share of Cu–Cu pairs that are opposed: this order (all at 3.34 Å, none at 4.85 Å and none at 4.89 Å), −14.4; all at 3.34 Å, half at 4.85 Å and all at 4.89 Å, −12.5; half at 3.34 Å, half at 4.85 Å and all at 4.89 Å, −11.7; all at 3.34 Å, half at 4.85 Å and none at 4.89 Å, −10.8; parallel, 0. With the full k-points, and relaxed only where that promised a gain, this state lies 14.4 meV per Cu below parallel spins. Relaxing this order promised next to no gain, so its structure is the one to which the parallel start relaxed. The list leaves out further states, from −9.9 up.", "Band gap (MS2): 1.43 eV, indirect, from a point near k = (0, 0, 0.43) to the zone-boundary point k = (0, 0.5, 0). The least direct gap is 1.57 eV, at a point near k = (0, 0, 0.4). Here k is in the reciprocal axes of the conventional cell."]}, "run_times": {"this_calculation": ["VASP, MS2 single point, 8 runs (24 atoms, light settings): from 4.2 min (24 k-points) to 8.8 min (24 k-points, spin-polarised) on 4 vCPUs (AMD EPYC), summing to 57 min.", "VASP, MS2 single point, 10 runs (spin-polarised): from 3.6 min (24 atoms, 24 k-points, light settings) to 13 min (48 atoms, 16 k-points, light settings) on 16 vCPUs, summing to 1.7 h.", "The learned potential PET-OMat, finite-difference Hessian to precondition DFT's relaxation (24 atoms): 11 s on 4 vCPUs (AMD EPYC).", "VASP, MS2 relaxation (24 atoms, 24 k-points, spin-polarised, 5 steps): 24 min on 16 vCPUs (AMD EPYC).", "VASP, MS2 single point with band energies (24 atoms, 72 k-points, bands at 147 k-points, spin-polarised): 28 min on 16 vCPUs (Intel Xeon).", "Together these used 46 vCPU-hours."]}}